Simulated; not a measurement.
{"material": "amorphous Sb₃₇Ge₂₇Te₃₆", "family": "selector and phase-change alloys", "design": {"base": "Ge", "second": "Sb", "second_percent": 37, "third": "Te", "third_percent": 36, "fourth": null, "fourth_percent": 0}, "nominal_atomic_percent": {"Ge": 27.0, "Sb": 37.0, "Te": 36.0}, "method": "A learned potential (a NEP) cooled 6 melts of about 100 atoms (starting temperature 1200 K) at 0.7 K/ps, under 0.3 GPa, and another, PET-MAD, annealed them. r²SCAN+rVV10 then relaxed each glass's atoms and volume at 0 K. The melts were cooled under a load, which was chosen to bring six trial glasses near their measured densities. So fast a quench leaves more disorder than a real glass has, and the composition may really crystallise or unmix. The cells were relaxed in r²SCAN+rVV10 at one k-point, without spin, first by VASP and then more tightly by our DFT code, which moved a cell's atoms by up to 0.81 Å. The density, the neighbours, the spectrum and HSE06's levels are our DFT code's, of the cells as it left them. The moduli, the formation energy and any dielectric constant are VASP's, of the cells as VASP had left them. A cell counts as relaxed if no force is over 0.15 eV/Å. A learned potential proposes how the ions follow a strain or a field, and directions in which it slides are pinned. That can leave one cell's modulus a fifth too high. The moduli are Voigt's averages, an upper bound. Neighbours are counted within 0.4 Å of the sum of their covalent radii but not across four-membered rings, and their means are over the atoms. The mean bond length averages each kind of bond's median. The formation energy is from the elements' crystals and molecules, whose runs had their own cutoff and k-meshes, with no correction. The electrons' responses are plain r²SCAN's. The spectrum is our DFT code's, of independent electrons on a 2×2×2 mesh, with the empty bands raised by HSE06's shift. Tauc's line is fitted where α is 100,000 to 400,000 per cm. The index is at 1550 nm, from that spectrum alone. The index leaves out the defects' absorption, below the Tauc gap or under 0.25 eV in r²SCAN. A nearly gapless cell's index can be a fifth from the others'. The gap between a cell's HSE06 levels is left out where its gap at Γ in r²SCAN+rVV10 is under 0.25 eV, as such a cell may have a lower state with spin. In plain r²SCAN the mean gap of the cells whose HSE06 gaps are given is 0.36 eV at Γ, but 0.11 eV on the spectrum's mesh, so a gap at Γ can overstate a cell's band gap.", "check_against_measurements": {"summary": "Against measurements on chalcogenide films and glasses, this method's mean error, and its root-mean-square error in a change, were: density 3% low and 4% (32 cases, and 1 with no value); Young's modulus 14% low and 20% (32 cases); index 7% high and 11% (18 cases); dielectric constant κ 4% high and 24% (8 cases, and 2 with no value); Tauc gap 22% low and 29% (27 cases). Over amorphous materials of all sorts, they were 1% high and 2% for 50 bond lengths, and 1% high and 13% for 53 coordination numbers. Between like materials the Tauc gap did no better than predicting no change. There were too few cases to judge dielectric constant κ. No formation energy or thermal conductivity was compared. The check didn't have our DFT code's relaxation, spectra and levels, so the errors with those are untested.", "properties": {"density": {"bar": "met", "least_change_taken_as_resolved": "10%"}, "Young's modulus": {"bar": "missed, with an error in a change of 20%, against a bar of 13% and 44% for predicting no change", "least_change_taken_as_resolved": "22%"}, "refractive index": {"bar": "missed, with an error in a change of 11%, against a bar of 3.5% and 22% for predicting no change", "least_change_taken_as_resolved": "13%"}, "mean bond length": {"bar": "missed, with an error in a change of 2.7% among films, against a bar of 2% and 22% for predicting no change", "least_change_taken_as_resolved": "4%"}, "mean coordination number": {"bar": "missed, with an error in a change of 13% (15% among films), against a bar of 10% and 69% for predicting no change", "least_change_taken_as_resolved": "17%"}}, "failed": {"Tauc gap, between like materials": "an error in a change of 29%, against a bar of 9% and 24% for predicting no change"}}, "density_g_per_cm3": {"mean": 5.804, "standard_error": 0.045, "cells": 6}, "youngs_modulus_gpa": null, "refractive_index": {"mean": 5.167, "standard_error": 0.082, "cells": 6}, "tauc_gap_ev": {"mean": 0.362, "standard_error": 0.073, "cells": 6}, "mean_coordination": {"mean": 3.053, "standard_error": 0.027, "cells": 6}, "mean_bond_length_angstrom": {"mean": 2.761, "standard_error": 0.013, "cells": 6}, "formation_energy_ev_per_atom": {"mean": 0.077, "standard_error": 0.005, "cells": 6}, "reuss_lower_bound_on_youngs_modulus_gpa": null, "neighbours": {"Ge": {"Ge": {"number": 1.074, "median_distance_angstrom": 2.488}, "Sb": {"number": 1.154, "median_distance_angstrom": 2.697}, "Te": {"number": 1.549, "median_distance_angstrom": 2.685}}, "Sb": {"Ge": {"number": 0.842, "median_distance_angstrom": 2.697}, "Sb": {"number": 1.27, "median_distance_angstrom": 2.916}, "Te": {"number": 1.108, "median_distance_angstrom": 2.89}}, "Te": {"Ge": {"number": 1.162, "median_distance_angstrom": 2.685}, "Sb": {"number": 1.139, "median_distance_angstrom": 2.89}, "Te": {"number": 0.037, "median_distance_angstrom": 2.94}}}, "spectrum": {"note": "Near and below the gap it includes the defect states that so fast a quench leaves. There one cell's transition can dominate, and so coarse a mesh can exaggerate it. Points that those lowest transitions dominate are left out.", "photon_energy_ev": [0.9, 1.4, 1.9, 2.4, 2.9, 3.4], "epsilon_2": [12.664, 17.927, 20.707, 21.416, 20.602, 17.941]}, "each_cells_hse06_gap_between_levels_at_gamma_ev": [null, 0.523, 0.705, 0.483, 0.417, 0.419], "hse06_shift_of_the_spectrum_ev": 0.216, "each_cells_refractive_index": [5.3, 5.338, 5.022, 4.938, 5.415, 5.035], "notes_on_the_results": {"why_null": "Values of youngs_modulus_gpa and reuss_lower_bound_on_youngs_modulus_gpa that aren't known to be sound are left out.", "remarks": ["Cell 1 gave no response to a field. As VASP had left it, its gap in r²SCAN is under 0.25 eV, which is too narrow for a finite field.", "Cell 2 gave no response to a field. As VASP had left it, its gap in r²SCAN is under 0.25 eV, which is too narrow for a finite field.", "Cell 4 gave no response to a field. As VASP had left it, its gap in r²SCAN is under 0.25 eV on the spectrum's finer mesh, which is too narrow for a finite field, and its response is left out.", "HSE06's highest filled and lowest empty levels at Γ may be a defect's.", "HSE06's shift is how much further apart it puts the six levels on each side of the gap, on average, than r²SCAN does.", "Tauc's line is fitted to the cells' mean r²SCAN spectrum of independent electrons, raised by HSE06's shift, where α is 100,000 to 400,000 cm⁻¹.", "The cells that have a spectrum have a mean density of 5.804 g/cm³.", "These cells' mean spectrum absorbs at the index's wavelength (α is about 90,000 cm⁻¹), so that figure is the real part."]}, "run_times": ["melt and quench on a learned NEP in LAMMPS, and an anneal on PET-MAD-S 1.6, 6 runs (97 to 103 atoms): 793 to 879 s each on 4 vCPUs (AMD EPYC).", "r²SCAN+rVV10 relaxation in our DFT code, 6 runs (97 to 103 atoms): 92 to 211 s each on 8 vCPUs (AMD EPYC).", "r²SCAN optical spectrum and HSE06 levels in our DFT code, 6 runs (97 to 103 atoms): 130 to 271 s each on 16 vCPUs (AMD EPYC, Intel Xeon)."]}